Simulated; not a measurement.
{"formula": "Fe4Co3", "space_group": "R-3m", "property": "relaxed structure and formation energy", "method": {"name": "r²SCAN", "program": "dft", "known_error": "On magnetic metals in our tests, it missed measured formation enthalpies by 0.08 eV per atom and volumes by 2% on average. Its competing phases and elements may have used one too. Put on one zero, their energies agreed within 0.13 meV per atom in nine of ten, but about one magnetic run in fifty ended in another state."}, "notes": ["A learned potential took the relaxation's first steps, and DFT finished it. No distortion of lower symmetry was looked for, except any that an order of spins or orbitals brings, so the crystal may be unstable against one.", "The hull is built from a list of measured and predicted phases of these elements, in the same method. Most of those were relaxed by a learned potential and then loosely by DFT, which in a few left the potential's cell as it was.", "In our tests the cohesive energies of 22 transition metals missed by 0.4 eV per atom on average, and a compound carries its elements' errors in proportion.", "The states at the Fermi level are averaged over about 0.1 eV.", "A label such as Fe1 counts that element's sites, in the structure's order.", "The formation energy is relative to ferromagnetic bcc Fe and ferromagnetic fcc Co (lower in r²SCAN than its usual form).", "r²SCAN puts the magnetic metals Cr, Fe and Co too low in energy beside many of their compounds, so one that has been made can seem unstable, most of all where that element is among its competing phases. In our tests, the formation energies of CoSb, Co₂P, Zr₂Co, HfCo₂, FeGe, FeSi and Cr₃Si lay about 0.1 to 0.2 eV per atom above measured ones, but those of Pt's alloys with Cr or Fe (CrPt₃, FePt, FePt₃ and Fe₃Pt) lay about as far below.", "r²SCAN can give a metal moments that are too large, or that the real one lacks, and can choose the wrong order."], "structure": {"cell": {"a": 4.01, "c": 17.213}, "sites": [["Fe", "6c", 0, 0, 0.1411], ["Fe", "6c", 0, 0, 0.2861], ["Co", "3a", 0, 0, 0], ["Co", "6c", 0, 0, 0.4281]], "relaxed_in": "r²SCAN", "before_relaxation": {"source": "a calculated one from the Alexandria database", "space_group": "R-3m", "cell": {"a": 4.021, "c": 17.226}, "sites": [["Fe", "6c", 0, 0, 0.1425], ["Fe", "6c", 0, 0, 0.2856], ["Co", "3a", 0, 0, 0], ["Co", "6c", 0, 0, 0.4273]]}}, "values": {"formation_energy_eV_per_atom": -0.175, "energy_above_hull_meV_per_atom": 26, "cohesive_energy_eV_per_atom": 4.87, "band_gap_eV": 0.0, "states_at_fermi_level_per_eV_per_atom": 0.39, "unenhanced_sommerfeld_coefficient_mJ_per_K2_per_mol_of_atoms": 0.93, "density_g_per_cm3": 8.32, "volume_Å3_per_atom": 11.41, "magnetic_order": "ferromagnetic", "kind_of_order_is_decided_in_this_method": true, "net_moment_μB_per_formula_unit": 16.74, "dimensions_of_bonding": 3, "is_polar": false, "nearest_neighbours_Å": {"Fe–Co": 2.43}, "neighbours": {"Fe1": "7 Co (1 at 2.43, 3 at 2.45 and 3 at 2.86 Å) and 7 Fe (3 at 2.48, 1 at 2.50 and 3 at 2.82 Å)", "Fe2": "7 Co (1 at 2.44, 3 at 2.45 and 3 at 2.46 Å) and 7 Fe (1 at 2.50, 3 at 2.82 and 3 at 2.83 Å)", "Co1": "8 Fe (2 at 2.43 and 6 at 2.45 Å) and 6 Co at 2.83 Å", "Co2": "10 Fe (7 at 2.44 to 2.46 and 3 at 2.86 Å) and 4 Co (1 at 2.47 and 3 at 2.83 Å)"}, "lowest_mixture_of_other_formulas": [{"formula": "Fe9Co7", "space_group": "Pm-3m", "share_of_atoms": 0.857, "formation_energy_eV_per_atom": -0.205, "structure_is_from": "the Materials Project"}, {"formula": "Fe5Co3", "space_group": "Im-3m", "share_of_atoms": 0.143, "formation_energy_eV_per_atom": -0.182, "structure_is_from": "the Materials Project"}], "energy_above_that_mixture_meV_per_atom": 26}, "notes_on_the_results": {"notes": ["Another structure of this formula, one from Alexandria in space group I4/mmm, lies 20 meV per atom below the crystal. That structure has a formation energy of −0.195 eV per atom and 11.5 Å³ per atom, and is listed with 7 atoms in its primitive cell. On its own mesh of k-points, that structure's gap is zero in r²SCAN."]}, "run_times": {"relaxation_and_ground_state": ["The learned potential PET-OMat, first guess at the structure, which DFT may not use (7 atoms): 9 s on 4 vCPUs (AMD EPYC).", "r²SCAN single point, 13 runs (7 atoms): from 8 s (108 k-points, spin-polarised) to 23 s (1,323 k-points, spin-polarised) on 4 vCPUs (AMD EPYC), summing to 3.2 min.", "r²SCAN single point, 22 runs (spin-polarised): from 7 s (14 atoms, 392 k-points, light settings) to 63 s (28 atoms, 216 k-points, light settings) on 16 vCPUs (AMD EPYC), summing to 5.4 min.", "r²SCAN relaxation, 5 runs (spin-polarised): from 10 s (7 atoms, 500 k-points, 5 steps) to 65 s (28 atoms, 120 k-points, 8 steps) on 16 vCPUs (AMD EPYC), summing to 2.1 min.", "r²SCAN single point, 4 runs (7 atoms, 675 k-points, spin-polarised, light settings): 1.7 to 4.3 min each on 4 vCPUs (AMD EPYC), summing to 12 min.", "r²SCAN single point, 4 runs (14 atoms, 392 k-points, spin-polarised, light settings): 65 s to 7.2 min each on 16 vCPUs (AMD EPYC), summing to 14 min.", "r²SCAN single point (14 atoms, 350 k-points, spin-polarised, light settings): 2.5 min on 32 vCPUs (AMD EPYC).", "r²SCAN single point, with its SCF unconverged (14 atoms, 350 k-points, spin-polarised, light settings): 4.1 min on 16 vCPUs (AMD EPYC).", "r²SCAN single point with band energies (7 atoms, 1,323 k-points, bands at 264 k-points, spin-polarised): 17 s on 16 vCPUs (AMD EPYC).", "Together these used 9.4 vCPU-hours."]}}